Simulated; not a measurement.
{"formula": "YRu2IrC", "space_group": "P4/mmm", "property": "plasma frequency and Fermi velocity", "method": {"name": "r²SCAN", "program": "The DFT code and BoltzTraP2 26.3.1", "known_error": "In our tests on 28 metals, its plasma frequencies missed the measured ones by 13% in the median and were mostly too high, most of all in the magnets Fe and FeSn, at 1.7 and 2.6 times the measured."}, "notes": ["BoltzTraP2 interpolated the bands from 252 irreducible k-points. The sums over the Fermi surface are at 300 K, without spin–orbit coupling. The plasma frequency is Drude's, unscreened. All electrons are taken to have one mean free path λ, which isn't calculated. Correlations that make electrons heavier are left out."], "structure": {"cell": {"a": 4.171, "c": 4.097}, "sites": [["Y", "1a", 0, 0, 0], ["Ru", "2e", 0, 0.5, 0.5], ["Ir", "1c", 0.5, 0.5, 0], ["C", "1d", 0.5, 0.5, 0.5]], "relaxed_in": "r²SCAN", "starting_structure": "a calculated one from the Alexandria database"}, "values": {"plasma_frequency_eV": 4.49, "rms_fermi_velocity_1e5_m_per_s": 5.78, "resistivity_times_mean_free_path_1e-16_ohm_m2": 14.6, "lowest_plasma_frequency_eV": 3.99, "highest_plasma_frequency_eV": 4.72, "resistivity_times_mean_free_path_along_best_axis_1e-16_ohm_m2": 13.4, "resistivity_times_mean_free_path_along_worst_axis_1e-16_ohm_m2": 17.6}, "ground_state": {"method": "r²SCAN", "program": "dft", "energy_above_hull_meV_per_atom": 92, "magnetic_order": "none"}, "notes_on_the_results": {"notes": ["The plasma frequency is 4.72 eV in the ab plane and 3.99 along c, with a root mean square of 4.49. On their own k-mesh, these sums have 0.33 states per eV and atom at the Fermi level.", "The resistivity times λ is 13.4 × 10⁻¹⁶ Ω m² in the ab plane and 17.6 along c, with a harmonic mean of 14.6."]}, "run_times": {"this_property": ["r²SCAN single point with band energies, 3 runs (5 atoms, 588 k-points): from 8 s (bands at 112 k-points) to 19 s (bands at 320 k-points) on 4 vCPUs, summing to 37 s.", "BoltzTraP2, band interpolation and Boltzmann transport, 2 runs (5 atoms, 4 bands): 4 s (112 irreducible k-points) and 5 s (252 irreducible k-points) on 4 vCPUs (AMD EPYC).", "Together these used 3.1 vCPU-minutes."]}}